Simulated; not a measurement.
{"formula": "Cs3Cd2Br5Cl2", "space_group": "I4/mmm", "property": "relaxed structure and formation energy", "method": {"name": "r²SCAN+rVV10", "program": "dft"}, "notes": ["A learned potential took the relaxation's first steps, and DFT finished it. No distortion of lower symmetry was looked for, except any that an order of spins or orbitals brings, so the crystal may be unstable against one.", "The hull is built from a list of measured and predicted phases of these elements, in the same method. Most of those were relaxed by a learned potential and then loosely by DFT, which in a few left the potential's cell as it was.", "A label such as Cs1 counts that element's sites, in the structure's order.", "The formation energy is relative to bcc Cs, hcp Cd, solid Br₂ and Cl₂ molecules.", "Our list of phases has no other structure of this formula, so none was compared.", "The gap of a halide in r²SCAN+rVV10 is typically 25 to 35% too narrow, by our tests."], "values": {"formation_energy_eV_per_atom": -1.671, "energy_above_hull_meV_per_atom": 31, "cohesive_energy_eV_per_atom": 2.92, "band_gap_eV": 2.26, "gap_is_direct": false, "least_direct_gap_eV": 2.61, "density_g_per_cm3": 4.34, "volume_Å3_per_atom": 34.86, "magnetic_order": "none", "dimensions_of_bonding": 3, "is_polar": false, "nearest_neighbours_Å": {"Cd–Cl": 2.57, "Cd–Br": 2.75, "Cs–Cl": 3.41, "Cs–Br": 3.67}, "neighbours": {"Cs1": "12 Br (8 at 3.82 and 4 at 3.88 Å) [CsBr₁₂ cuboctahedron]", "Cs2": "5 Cl (1 at 3.41 and 4 at 3.89 Å) and 4 Br at 3.67 Å", "Cd": "1 Cl at 2.57 Å and 5 Br (4 at 2.75 and 1 at 2.81 Å) [CdClBr₅ octahedron, angles 87 to 93°]", "Br1": "2 Cd at 2.81 Å (180° apart) and 4 Cs at 3.88 Å", "Br2": "2 Cd at 2.75 Å (174° apart) and 4 Cs (2 at 3.67 and 2 at 3.82 Å)", "Cl": "1 Cd at 2.57 Å and 5 Cs (1 at 3.41 and 4 at 3.89 Å)"}, "lowest_mixture_of_other_formulas": [{"formula": "Cs2CdBr2Cl2", "space_group": "I4/mmm", "share_of_atoms": 0.583, "formation_energy_eV_per_atom": -1.849, "structure_is_from": "Alexandria"}, {"formula": "CsCdBr3", "space_group": "P6_3/mmc", "share_of_atoms": 0.417, "formation_energy_eV_per_atom": -1.498, "structure_is_from": "the Materials Project"}], "energy_above_that_mixture_meV_per_atom": 31}, "structure": {"cell": {"a": 5.49, "c": 27.762}, "sites": [["Cs", "2a", 0, 0, 0], ["Cs", "4e", 0, 0, 0.1837], ["Cd", "4e", 0, 0, 0.3989], ["Br", "2b", 0, 0, 0.5], ["Br", "8g", 0, 0.5, 0.0957], ["Cl", "4e", 0, 0, 0.3064]], "relaxed_in": "r²SCAN+rVV10", "before_relaxation": {"source": "a calculated one from the Alexandria database", "space_group": "I4/mmm", "cell": {"a": 5.635, "c": 28.16}, "sites": [["Cs", "2a", 0, 0, 0], ["Cs", "4e", 0, 0, 0.1834], ["Cd", "4e", 0, 0, 0.3986], ["Br", "2b", 0, 0, 0.5], ["Br", "8g", 0, 0.5, 0.0962], ["Cl", "4e", 0, 0, 0.3067]]}}, "notes_on_the_results": {"notes": ["Through its 5 Br and 1 Cl, Cd shares corners with 5 Cd (Cd–Br–Cd 174 to 180°). That count leaves out Cs.", "No moments survive from a start with parallel spins.", "The band gap is indirect, from a point near k = (0.46, 0.46, 0) to Γ. The least direct gap lies at Γ. Here k is in the reciprocal axes of the conventional cell."], "on_the_method": {"known_error": "On compounds with a large volume per atom in our tests, it missed measured formation enthalpies by 0.06 eV per atom and volumes by 1.7% on average. Its competing phases and elements may have used any of our builds. Put on one zero, their energies agreed within 0.13 meV per atom in nine of ten, but about one magnetic run in fifty ended in another state."}}, "run_times": {"relaxation_and_ground_state": ["The learned potential PET-MAD, first guess at the structure, which DFT may not use (12 atoms): 14 s on 4 vCPUs (Intel Xeon).", "r²SCAN+rVV10 single point, 2 runs (12 atoms): 12 s (25 k-points, spin-polarised) and 14 s (100 k-points) on 4 vCPUs (Intel Xeon).", "r²SCAN+rVV10 relaxation (12 atoms, 25 k-points, 6 steps): 21 s on 4 vCPUs (Intel Xeon).", "r²SCAN+rVV10 single point with band energies (12 atoms, 25 k-points, bands at 29 k-points): 5 s on 16 vCPUs (Intel Xeon).", "r²SCAN+rVV10 single point with band energies (12 atoms, 25 k-points, bands at 10 k-points): 9 s on 4 vCPUs (Intel Xeon).", "Together these used 6.0 vCPU-minutes."]}}